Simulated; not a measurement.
{"step": "Ti(CH3CH(CH2)CH3)F3* + H* → TiF3* + CH3CH(CH3)CH3*", "abbreviations": {"CH3CH(CH2)CH3": "isobutyl, C4H9"}, "face": "Al₃Ti(110)", "about": "Part of a network of reactions for the thermal atomic layer deposition of Al3Ti on itself. The slab was cut from the crystal at rev-vdW-DF2's lattice (a = 3.833, c = 8.610 Å), and is 8.1 Å thick, with its lowest 57% of atoms held and Al outermost. In rev-vdW-DF2 it had the lowest surface energy of 23 endings of 9 low-index faces that aren't polar, each in its smallest cell, at chemical potentials midway between those of the film's equilibria with its two neighbouring solids. In rev-vdW-DF2's tests of this slab with Cl, CO and an adatom, a finer k-mesh than the energies' moved an energy of adsorption by up to 0.03 eV (1.9%), a wider cell (where the site was the same) by 0.007 eV (0.5%), and more held layers by 0.07 eV (4.5%), where the percentages are of those energies' mean size.", "method": "Plane-wave PAW DFT in our DFT code. rev-vdW-DF2 made the structures and vibrations, from starts that learned potentials proposed, and r²SCAN+rVV10, optB88-vdW and RPBE are single points on those structures. optB88-vdW is close kin to rev-vdW-DF2, so their agreement shows little, and RPBE has no dispersion, so it binds large fragments too weakly. A star marks what is adsorbed. Each fragment is alone in its cell on a clean face, where a film that grows is crowded and rough. Energies are electronic, with no zero-point energy unless they say so. The slab is Al66Ti18, with its lowest 48 atoms held, in a cell of 1.40 nm² by 27.5 Å, with a dipole correction. Its k-mesh is 2×2 shifted for structures and 3×3 shifted for energies, which are extrapolated from a Gaussian smearing of 0.2 eV. Each energy had a search for lower electronic states. rev-vdW-DF2's also tested for a magnet, and the other methods have spin only where it found one. Wavenumbers are with the slab held still, so by the reduced mass the stretch of a bond to one of its atoms is too low, by up to about half where that atom is much the lighter. Reactants and products are each at their lowest found, and apart, from runs that aren't among those timed here. Atoms count as bonded within 1.22 times the sum of their covalent radii plus 0.1 Å, and hollows of different stacking aren't told apart.", "search": "The learned potential PET-MAD began 18 scans and 40 guesses with the bonds half made, and refined the lowest, which it also tried at 24 other places. Another learned potential climbed from 32 copies of the lowest tops. DFT tried 4 of the lowest paths, and a lower one may exist. Moves between sites and conformers are taken to be faster than the step. One calculator jumped between all these structures, which is the likely cause of any warning on its trajectory's energy.", "known_errors": ["Against 15 barriers of small molecules on Ru, Rh, Ir and NiAl, derived from measurements (three are those of functionals that match molecular beams, one of them RPBE), the mean absolute error was 0.41 eV (46% of the mean size) in rev-vdW-DF2, 0.50 (55%) in r²SCAN+rVV10, 0.35 (39%) in optB88-vdW and 0.16 (18%) in RPBE. On average rev-vdW-DF2 put the 7 from the gas 0.56 eV (77%) too low, the 5 splittings on the surface 0.29 eV (31%) too low and the 3 recombinations 0.28 eV (22%) too high. In rev-vdW-DF2, 29 differences between them of over 0.2 eV (0.87 on average) were 58% off, and 86% had the right sign. So rev-vdW-DF2 missed our pass mark (0.2 eV and 25%, with differences under 50% off and 85% right in sign). RPBE met it. Trends between faces are barely tested. No measured case had a halogen, a precursor or a large ligand, or was on Mo or a silicide.", "In all 26 whole reactions that were checked against tabulated enthalpies (of metal halides, carbonyls and RuO₄), all four methods put the way from the gaseous precursor to the film too far uphill, by a mean 1.6 to 1.9 eV a molecule (47% to 57% of the mean size). Their spread doesn't show this error, and how it's shared among the steps is unknown.", "A random 162 steps were searched again on PET-MAD alone, about three times as hard and from another seed. In rev-vdW-DF2 its top was over 0.1 eV lower (about 14% of a typical barrier) in 24, and that much higher in 11. Only 10 of the lower ones were converged saddles that lead to the products, and those were at most 0.5 eV lower.", "As a test of the program alone, VASP made r²SCAN+rVV10 single points on the same structures for 1099 steps of smaller fragments without spin. Its barriers differed from our DFT code's by a mean 0.004 eV (0.6% of their mean size), and by at most 0.03."], "outcome": "The top is a saddle that was converged on DFT's forces, with a negative curvature along its mode. DFT relaxations from its two sides gave the structures before and after it. Those could stop at 0.05 eV/Å, so either may be a shelf and no true minimum.", "top_above_the_reactants_eV": {"rev-vdW-DF2": 0.77, "r²SCAN+rVV10": 0.77, "optB88-vdW": 0.76, "RPBE": 0.44, "range": "0.33 eV, 48% of their mean size (0.01 eV without RPBE)"}, "reaction_energy_eV": {"rev-vdW-DF2": 0.01, "r²SCAN+rVV10": -0.03, "optB88-vdW": -0.01, "RPBE": -0.49, "range": "0.50 eV, 370% of their mean size (0.04 eV without RPBE)", "signs": "too near zero to tell"}, "rates": {"about": "By transition-state theory, at kT/h over the highest in free energy of the top and the two sides, with no tunnelling, diffusion or count of equivalent paths. Where two fragments meet, a constant is per site, and is to be multiplied by both coverages. The adsorbate's atoms vibrate harmonically on a rigid slab, with imaginary modes and those under 50 cm⁻¹ raised to that, which understates the entropy of what is loosely bound.", "°C": [200, 300, 400], "forward": {"rev-vdW-DF2_zero_point_change_to_the_top_eV": -0.02, "rev-vdW-DF2_prefactor_over_the_top_at_300_°C_per_s": "2.0e+13", "log10_rate_constant_per_s": {"rev-vdW-DF2": [5.3, 6.7, 7.8], "r²SCAN+rVV10": [5.3, 6.7, 7.7], "optB88-vdW": [5.4, 6.8, 7.8], "RPBE": [8.8, 9.6, 10.2], "range": [3.5, 2.9, 2.5], "range_without_RPBE": [0.1, 0.1, 0.1]}}, "backward": {"rev-vdW-DF2_zero_point_change_to_the_top_eV": -0.14, "rev-vdW-DF2_prefactor_over_the_top_at_300_°C_per_s": "2.7e+11", "log10_rate_constant_per_s": {"rev-vdW-DF2": [4.9, 6.0, 6.9], "r²SCAN+rVV10": [4.4, 5.7, 6.5], "optB88-vdW": [4.8, 5.9, 6.8], "RPBE": [3.1, 4.6, 5.6], "range": [1.8, 1.4, 1.3], "range_without_RPBE": [0.5, 0.3, 0.4]}}}, "in_rev-vdW-DF2": {"apart": {"Ti(CH3CH(CH2)CH3)F3*": "Ti to 4 Al and 1 Ti; C to 1 Al; F to 1 Al (×3)", "H*": "H to 2 Al and 1 Ti", "TiF3*": "Ti to 4 Al and 1 Ti; F to 1 Al (×3)", "CH3CH(CH3)CH3*": "no bond to the slab"}, "along_the_path": {"before": {"eV_against_the_top_on_the_structures_mesh": -0.16, "parting_Ti1–C2_Å": 2.13, "forming_C2–H18_Å": 2.16, "bonded": "Ti to 4 Al and 1 Ti; F to 1 Al (×3); H to 1 Al"}, "top": {"eV_against_the_top_on_the_structures_mesh": 0.0, "parting_Ti1–C2_Å": 2.25, "forming_C2–H18_Å": 1.57, "bonded": "Ti to 4 Al and 1 Ti; F to 1 Al (×3); H to 1 Al"}, "after": {"eV_against_the_top_on_the_structures_mesh": -0.67, "parting_Ti1–C2_Å": 3.3, "forming_C2–H18_Å": 1.11, "bonded": "Ti to 4 Al and 1 Ti; F to 1 Al (×3)"}}, "at_the_top": {"bonds_to_the_slab_Å": {"Ti1–Al(s)": [2.75, 2.88, 2.94, 3.06], "Ti1–Ti(s)": [2.86], "F15–Al(s)": [1.84], "F16–Al(s)": [1.85], "F17–Al(s)": [1.87], "H18–Al(s)": [1.89]}, "own_bonds_Å": {"Ti1–C2": 2.25, "C2–C5": 1.53, "C5–C7": 1.53, "C5–C11": 1.53, "Ti1–F15": 2.08, "Ti1–F16": 2.04, "Ti1–F17": 2.0, "Ti1–H18": 1.79}, "bader_charge_e": -1.8, "bader_charges_e": {"Ti1": 1.45, "C2": -0.25, "C5": 0.08, "C7": 0.02, "C11": 0.03, "F15": -0.87, "F16": -0.87, "F17": -0.85}, "work_function_eV": {"clean": 4.3, "with_it": 4.23}, "d_band_centre_of_the_bonded_atoms_when_clean_eV": 1.23, "largest_move_of_a_slab_atom_Å": 0.16, "wavenumbers_cm-1": "704i 37 51 64 99 108 118 157 171 187 209 229 237 267 284 292 323 338 374 395 403 432 448 492 583 798 812 900 933 941 983 1027 1126 1155 1186 1292 1311 1348 1360 1376 1429 1438 1450 1453 1612 2837 2858 2925 2933 2985 2987 2996 3002 3006", "structure_Å": "Ti1 0.00 0.00 1.51; C2 1.09 0.81 3.30; H3 1.87 0.03 3.37; H4 0.20 0.50 3.88; C5 1.61 2.16 3.81; H6 2.46 2.46 3.17; C7 0.54 3.25 3.73; H8 0.92 4.20 4.11; H9 -0.35 2.97 4.32; H10 0.20 3.41 2.69; C11 2.14 2.02 5.24; H12 2.55 2.97 5.60; H13 2.93 1.26 5.30; H14 1.33 1.72 5.93; F15 -1.46 -1.45 1.79; F16 1.17 -1.64 1.81; F17 -1.46 1.32 1.87; H18 1.11 1.37 1.83; Ti(s) -0.18 -0.14 -1.34; Al(s) 1.20 1.99 0.05; Al(s) -1.60 -2.20 0.12; Al(s) -1.58 1.95 0.12; Al(s) 1.22 -2.26 0.08"}}, "doubts": ["Some of these results are doubtful; see the notes after them."], "notes_on_the_results": {"doubts": ["TiF3* has a moment in r²SCAN+rVV10 that differs from rev-vdW-DF2's by over 2 μB, so that energy may include the slab's own magnetism."]}, "run_times": ["a search for a fragment's poses with the learned potential PET-MAD (101 atoms): 1,477 s on 16 vCPUs (Intel Xeon).", "a search for a step's saddles with the learned potential PET-MAD (102 atoms): 1,274 s on 16 vCPUs (Intel Xeon).", "rev-vdW-DF2 search for a saddle and its ends in our DFT code, with the learned potential PET-MAD choosing the steps, 2 runs (102 atoms): 423 to 627 s each on 16 vCPUs (AMD EPYC).", "rev-vdW-DF2 relaxation of a slab in our DFT code (84 atoms): 22 s on 16 vCPUs (AMD EPYC).", "rev-vdW-DF2 single point on a slab in our DFT code, with a search for lower electronic states, 3 runs (84 to 102 atoms): 15 to 301 s each on 16 vCPUs (AMD EPYC).", "r²SCAN+rVV10 single point on a slab in our DFT code, with a search for lower electronic states, 2 runs (84 to 102 atoms): 85 to 169 s each on 16 vCPUs (AMD EPYC).", "optB88-vdW single point on a slab in our DFT code, with a search for lower electronic states, 2 runs (84 to 102 atoms): 29 to 110 s each on 16 vCPUs (AMD EPYC, Intel Xeon).", "RPBE single point on a slab in our DFT code, with a search for lower electronic states, 2 runs (84 to 102 atoms): 21 to 32 s each on 16 vCPUs (AMD EPYC).", "searches for saddles and their ends with a learned potential, and not DFT (102 atoms): 16 s on one shared H100.", "rev-vdW-DF2 force constants of an adsorbate by finite differences in our DFT code, 3 runs (102 atoms): 387 to 516 s each on 16 vCPUs (AMD EPYC)."]}